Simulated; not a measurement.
{"formula": "Au6In", "space_group": "P4/mmm", "property": "optical response and colour of a metal", "method": {"name": "r²SCAN", "program": "dft", "known_error": "In our tests on 21 metals, its reflectance near 633 nm missed the measured one by 4 percentage points in the median, but by 19 to 28 in copper, TiN and AuAl₂, and in an earlier test by 38 in VN."}, "notes": ["The spectrum is that of independent particles, without local fields or spin–orbit coupling. The free electrons' damping isn't calculated, but taken as 0.1 eV. The transitions between bands are smeared by 0.1 eV, and their lifetimes, which would smooth peaks and dips, are left out.", "A reflectance is a flat surface's at normal incidence, and the colour is that of its mirror reflection in daylight. They and ε are means over polarisations. The film is free-standing and has that mean ε, and the sunlight is AM1.5G. The sphere is far smaller than the wavelength, and a value for a range is a mean over photon energy.", "r²SCAN puts the filled d bands of Au too high, so any transitions from them begin too low, in a true metal by some tenths of an eV.", "The lowest plasmon is taken as the first energy at which ε₁ rises through zero with an ε₂ under 2, or under 5 if that zero is sharp."], "structure": {"cell": {"a": 4.046, "c": 8.285}, "sites": [["Au", "1a", 0, 0, 0], ["Au", "1d", 0.5, 0.5, 0.5], ["Au", "4i", 0, 0.5, 0.2351], ["In", "1b", 0, 0, 0.5]], "relaxed_in": "r²SCAN", "starting_structure": "a calculated one from the Alexandria database"}, "values": {"unscreened_plasma_energy_of_free_electrons_eV": 6.41, "least_unscreened_plasma_energy_over_polarisations_eV": 6.28, "polarisation_of_plasmon_and_onset": "none, as they are those of the mean ε", "lowest_plasmon_eV": null, "interband_onset_eV": null, "reflectance_percent": {"450 nm": 49, "550 nm": 73, "633 nm": 85, "650 nm": 86}, "permittivity_at_633_nm": {"ε1": -17, "ε2": 6.8}, "interband_ε2": {"0.5 eV": 113, "0.75 eV": 71, "1 eV": 45, "1.25 eV": 30, "1.5 eV": 18, "2 eV": 5.9, "3 eV": 8.0, "5 eV": 4.7}, "plasmonic_quality_−ε1/ε2_at_633_nm": 2.5, "colour_CIELAB": {"L*": 89, "a*": 2, "b*": 20, "C*": 20}, "sunlight_absorbed_by_an_opaque_piece_percent": 23, "daylight_through_a_10_nm_film_percent": 43, "width_of_hyperbolic_range_eV": 0.0, "absorption_of_a_small_sphere_in_water_um2_per_um3": {"400 to 700 nm": 27, "700 to 1350 nm": 2.0}, "mean_interband_ε2_from_800_to_2500_nm": 50}, "ground_state": {"method": "r²SCAN", "program": "dft", "energy_above_hull_meV_per_atom": 70, "magnetic_order": "none"}, "notes_on_the_results": {"notes": ["The free electrons' plasma energy is 6.41 eV (6.3 across c and 6.7 along c). The mean ε₁ first rises through zero at 6.03 eV, but with an ε₂ of 4.1 that is too damped to count as a plasmon. With such a loss a zero counts only if its width is under a fifth of its energy, and this one's width is more than that energy. The mean ε has no plasmon up to 22 eV.", "Up to 8 eV, the mean ε₂ of the transitions between bands has a local peak of 8.0 at 3.0 eV. It is already over 1 at 0.3 eV, the lowest energy that is looked at, so no onset is given.", "At 633 nm, depending on the polarisation, it reflects 84% across c and 86% along c, a contrast of 2 points.", "The absorption of a small sphere of it in water has no strong, clear peak between 0.5 and 5 eV, but rises to 88 μm² per μm³ by 5 eV. The sphere's plasmon needs ε₁ near −3.5 and a small ε₂.", "From 6.81 eV to 7.32 eV, ε₁ is negative for one polarisation and positive for another. But to count as hyperbolic it has to be larger in size than ε₂ in both, and no such range is 0.05 eV wide. Within that stretch it comes nearest at 7.12 eV, where ε is −0.34 + 3.8i across c and 0.13 + 3.7i along c."]}, "run_times": {"this_property": ["r²SCAN single point with independent-particle optics (7 atoms, 432 k-points, 105 bands, k·p interpolation between the k-points): 84 s on 4 vCPUs (Intel Xeon)."]}}